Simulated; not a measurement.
{"formula": "LaIn3", "space_group": "Pm-3m", "property": "the elastic constants, and the bulk, shear and Young's moduli, in a hybrid", "method": {"name": "small strains in a hybrid, starting from the crystal as relaxed in B3LYP", "program": "dft", "run_in": "B3LYP", "as_run": ["The DFT code strained the relaxed crystal in B3LYP. Its stresses are corrected for a coarse k-mesh by runs of r²SCAN. r²SCAN has next to no gap there, so a second coarse mesh checks that correction. With unscreened exchange a metal's shear constants may be further off."], "in_general": "The crystal is strained slightly along each independent direction, in the hybrid that relaxed it and its own magnetic order. Each cell's atoms are relaxed on a coarse k-mesh, and r²SCAN's change of stress on a fine one corrects for that, except in a magnetic or correlated insulator, or where a strain nearly closes r²SCAN's gap. The moduli are Hill's means at 0 K. The DFT code relaxes the crystal and each strained cell's atoms, and gives the stresses. Our own scripts combine them and fit the constants.", "caveats": ["Those differ slightly, which adds to the error of any difference between the runs, and can by itself fail a check."]}, "caution": "Some of these results are doubtful; see the notes after them.", "values": {"bulk_modulus_in_GPa": 46, "shear_modulus_in_GPa": 25, "Young's_modulus_in_GPa": 63}, "structure": {"cell": {"a": 4.86}, "sites": [["La", "1a", 0, 0, 0], ["In", "3c", 0, 0.5, 0.5]], "relaxed_in": "B3LYP", "starting_structure": "a calculated one from the Materials Project"}, "notes_on_the_results": {"notes": ["The DFT code strained the relaxed crystal in B3LYP. Its stresses are corrected for a coarse k-mesh by runs of r²SCAN. r²SCAN has next to no gap there, so a second coarse mesh checks that correction. With unscreened exchange a metal's shear constants may be further off.", "Elastic constants in GPa (atoms relaxed under strains of about 2%): C₁₁ = 78.2, C₁₂ = 30.4, C₄₄ = 25.4.", "A polycrystal, by Hill's mean: bulk modulus 46.3 GPa, shear modulus 24.8 GPa, Young's modulus 63.0 GPa, Poisson's ratio 0.27.", "With 500 k-points on the coarse mesh in place of 256, the bulk and shear moduli are 46.0 and 21.2 GPa, and single strains' stiffnesses move by up to 19%.", "Held at B3LYP's lattice and not its own, and with its atoms relaxed, r²SCAN gives a bulk modulus of 41.6 GPa and a shear modulus of 23.3 GPa."], "on_the_method": {"caveats": ["With 500 k-points on the coarse mesh in place of 256, the bulk and shear moduli are 46.0 and 21.2 GPa, and single strains' stiffnesses move by up to 19%."]}}, "run_times": {"this_calculation": ["r²SCAN relaxation in a fixed cell for the elastic constants, 3 runs (4 atoms, 15×15×15 k-mesh, 1 step): 5 to 19 s each on 16 vCPUs, summing to 38 s.", "B3LYP relaxation in a fixed cell for the elastic constants, 2 runs (4 atoms, 256 k-points, 1 step): 33 to 36 s each on 16 vCPUs (AMD EPYC).", "r²SCAN single point for the elastic constants, 4 runs (4 atoms): from 9 s (256 k-points) to 12 s (500 k-points) on 4 vCPUs (Intel Xeon), summing to 42 s.", "r²SCAN single point for the elastic constants, 2 runs (4 atoms, 15×15×15 k-mesh): 7 to 10 s each on 16 vCPUs (AMD EPYC).", "B3LYP single point for the elastic constants, 2 runs (4 atoms, 500 k-points): 97 s to 1.7 min each on 16 vCPUs (AMD EPYC).", "Together these used 89 vCPU-minutes."]}}